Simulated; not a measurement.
{"formula": "Zr5Fe", "space_group": "C2/m", "property": "relaxed structure and formation energy", "method": {"name": "r²SCAN", "program": "dft", "known_error": "On magnetic metals in our tests, it missed measured formation enthalpies by 0.08 eV per atom and volumes by 2% on average. Its competing phases and elements may have used any of our builds. Put on one zero, their energies agreed within 0.13 meV per atom in nine of ten, but about one magnetic run in fifty ended in another state."}, "notes": ["A learned potential took the relaxation's first steps, and DFT finished it. No distortion of lower symmetry was looked for, except any that an order of spins or orbitals brings, so the crystal may be unstable against one.", "The hull is built from a list of measured and predicted phases of these elements, in the same method. Most of those were relaxed by a learned potential and then loosely by DFT, which in a few left the potential's cell as it was.", "In our tests the cohesive energies of 22 transition metals missed by 0.4 eV per atom on average, and a compound carries its elements' errors in proportion.", "The states at the Fermi level are averaged over about 0.1 eV.", "A label such as Zr1 counts that element's sites, in the structure's order.", "The formation energy is relative to ω-Zr (lower in r²SCAN than its usual form) and ferromagnetic bcc Fe.", "Our list of phases has no other structure of this formula, so none was compared.", "r²SCAN puts the magnetic metals Cr, Fe and Co too low in energy beside many of their compounds, so one that has been made can seem unstable, most of all where that element is among its competing phases. In our tests, the formation energies of CoSb, Co₂P, Zr₂Co, HfCo₂, FeGe, FeSi and Cr₃Si lay about 0.1 to 0.2 eV per atom above measured ones, but those of Pt's alloys with Cr or Fe (CrPt₃, FePt, FePt₃ and Fe₃Pt) lay about as far below.", "r²SCAN can give a metal moments that are too large, or that the real one lacks, and can choose the wrong order."], "values": {"formation_energy_eV_per_atom": 0.044, "energy_above_hull_meV_per_atom": 94, "cohesive_energy_eV_per_atom": 5.48, "band_gap_eV": 0.0, "states_at_fermi_level_per_eV_per_atom": 1.02, "unenhanced_sommerfeld_coefficient_mJ_per_K2_per_mol_of_atoms": 2.39, "density_g_per_cm3": 6.72, "volume_Å3_per_atom": 21.08, "magnetic_order": "antiferromagnetic", "kind_of_order_is_decided_in_this_method": true, "net_moment_μB_per_formula_unit": 0.0, "dimensions_of_bonding": 3, "is_polar": false, "nearest_neighbours_Å": {"Zr–Fe": 2.64, "Zr–Zr": 3.09}, "neighbours": {"Zr1": "12 Zr at 3.09 to 3.35 Å", "Zr2": "2 Fe at 2.95 Å and 11 Zr at 3.17 to 3.35 Å", "Zr3": "2 Fe at 2.64 Å (78° apart) and 10 Zr at 3.09 to 3.30 Å", "Fe": "8 Zr (4 at 2.64 and 4 at 2.95 Å)"}, "shortest_distances_of_other_pairs_Å": {"Fe–Fe": 3.3}, "lowest_mixture_of_other_formulas": [{"formula": "Zr", "share_of_atoms": 0.75}, {"formula": "ZrFe2", "space_group": "Fd-3m", "share_of_atoms": 0.25, "formation_energy_eV_per_atom": -0.199, "structure_is_from": "the Materials Project"}], "energy_above_that_mixture_meV_per_atom": 94}, "structure": {"cell": {"a": 10.929, "b": 3.305, "c": 7.467, "beta": 110.26}, "sites": [["Zr", "2a", 0, 0, 0], ["Zr", "4i", 0.3268, 0, 0.1882], ["Zr", "4i", 0.3648, 0, 0.6345], ["Fe", "2c", 0, 0, 0.5]], "relaxed_in": "r²SCAN", "before_relaxation": {"source": "a calculated one from the Alexandria database", "space_group": "C2/m", "cell": {"a": 10.883, "b": 3.3, "c": 7.411, "beta": 109.35}, "sites": [["Zr", "2a", 0, 0, 0], ["Zr", "4i", 0.3267, 0, 0.1881], ["Zr", "4i", 0.3644, 0, 0.6351], ["Fe", "2c", 0, 0, 0.5]]}}, "notes_on_the_results": {"notes": ["The relaxed crystal is itself among the listed phases, one from Alexandria."]}, "run_times": {"relaxation_and_ground_state": ["The learned potential PET-OMat, first guess at the structure, which DFT may not use (6 atoms): 10 s on 4 vCPUs (AMD EPYC).", "r²SCAN single point, 8 runs (6 atoms): from 8 s (288 k-points, light settings) to 14 s (240 k-points, spin-polarised, light settings) on 4 vCPUs, summing to 1.7 min.", "r²SCAN single point, 13 runs (spin-polarised): from 10 s (12 atoms, 144 k-points, light settings) to 56 s (24 atoms, 72 k-points, light settings) on 16 vCPUs, summing to 4.6 min.", "r²SCAN relaxation (6 atoms, 375 k-points, spin-polarised, 5 steps): 18 s on 16 vCPUs (AMD EPYC).", "r²SCAN single point with band energies (12 atoms, 400 k-points, bands at 270 k-points, spin-polarised): 1.8 min on 16 vCPUs (Intel Xeon).", "Together these used 1.9 vCPU-hours."]}}